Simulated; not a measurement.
{"title": "an adsorbed Cu atom taking I from the terrace, and leaving as CuI, on Cu(111) with 1 I on the cell's terrace", "sort": "a metal adatom's uptake of a ligand, and its desorption", "process": "chemical etching, by neutral molecules or atoms in a vacuum, with no ions, light or solvent", "equation": "*Cu + *I → CuI(g)", "notation": "A star marks an atom or group that is bound to the metal, and (g) one molecule in the gas. The adatom is written with every ligand that touches it, whether or not that also touches the terrace.", "surface": "Cu(111), with one Cu adatom as *Cu, and 1 further I on the terrace in each cell (1.1 per nm²). A learned potential relaxed 168 arrangements, and DFT 2 of the lowest that have just those ligands on the adatom, a further I near it and a whole terrace. The lowest that kept those ligands and the terrace in DFT is used, and another form may be lower.", "series": [{"series": "A metal's adatom takes a ligand from the terrace and desorbs (the element that it takes: I; the atoms of that element that it already has: 0; its other ligands, which are O atoms: 0; the atoms of that element on the cell's terrace: 1)", "what_changes": "the metal and its face", "here": "Cu on Cu(111)"}, {"series": "A metal's adatom takes a ligand from the terrace and desorbs (the metal and its face: Cu on Cu(111); the atoms of that element that it already has: 0; its other ligands, which are O atoms: 0; the atoms of that element on the cell's terrace: 1)", "what_changes": "the element that it takes", "here": "I"}, {"series": "A metal's adatom takes a ligand from the terrace and desorbs (the metal and its face: Cu on Cu(111); the element that it takes: I; its other ligands, which are O atoms: 0; the atoms of that element on the cell's terrace: 1)", "what_changes": "the atoms of that element that it already has", "here": 0}], "method": {"slab": "The slab was cut from the bulk crystal, with 4 atomic layers. The lowest 2 are held at the bulk's places. For this record DFT relaxed all but the 32 held atoms of the slab's 66 (Cu₆₅I), in a periodic cell of 10.07 by 10.07 Å at 120° (0.88 nm²) that is 22.5 Å high.", "dft": "Plane-wave PAW DFT, with a cutoff of 510 eV (around which the plane waves fade out), a 4×4 mesh of k-points shifted from Γ by 0.5 and 0.5 of a step, Gaussian smearing of 0.2 eV and a dipole correction. Each gas is one molecule in a box, at the same cutoff. Structures were converged on r²SCAN+rVV10's own forces, to 0.03 eV/Å unless a doubt says otherwise, by our optimiser, in which a learned potential only chooses the next point. Each energy is then a single point with a search for lower electronic states, magnetic ones included. The values in rev-vdW-DF2 and RPBE are such single points on r²SCAN+rVV10's structures, and not those methods' own minima or saddles. RPBE has no dispersion term, so can put a state that dispersion binds, as it does a large adsorbed molecule, far too high.", "search": "Paths were searched with the potential PET-MAD (PET-MAD-S 1.6, learned from r²SCAN without spin), with D3(BJ) added. From 2 choices of reacting atoms it relaxed 96 poses with the bonds half made, tried to climb from 5 of them to saddles, and drove the bonds from 10 other starts, and found 11 paths, repeats included. The choices were of these sorts: with I pulled along the terrace; with I pulled off the terrace. 5 of the lowest paths were then tried in DFT. The record gives the lowest, preferring those without side reactions. Each saddle has a negative curvature in DFT, and was followed down on both sides. A lower path, or another reaction altogether, may exist. Beside those counts, a second search from 24 new starts, with another learned potential, offered DFT two further paths.", "zero_point_terms": "They are harmonic, from the vibrations of 8 atoms at and around the reacting bonds, with all the others held.", "warnings": "The optimiser's points go through the program's interface for dynamics, which can warn of a trajectory's energy whenever the search jumps to an unrelated structure. A real change of electronic state at a given structure shows against its single point, and is then listed as a doubt."}, "known_errors": ["This sort of step hasn't been checked against measurements. In a related check of 14 measured bonds of H, O, Cl and I atoms to metals, r²SCAN+rVV10 overbound by a mean 12% (28% in the four with a halogen), where RPBE erred by 5%.", "In 25 such steps whose site and path were searched again, from other seeds and harder, the barrier moved by a mean 0.09 eV (16%). It fell by 0.1 to 0.2 eV in four, and rose by 0.1 to 0.5 eV in six. ", "Energies are electronic ones, extrapolated to no smearing, with no zero-point, thermal or entropy terms and no spin–orbit coupling. They hold for this slab and coverage, and the slab's size wasn't varied for this case.", "The adatom stands for one that a step edge, an ion or earlier etching has supplied, and the cost of making it isn't included. Real metals often etch through a thicker reacted layer, or as dimers and trimers, which weren't calculated."], "reacting_bonds": {"mechanism_searched": "The adatom binds one more I, which may also stay bound to the terrace. The path ends at the adsorbed CuI, if that has a minimum, and the desorption is then given only as an energy.", "bonds_to_form": ["Cu65–I66"], "bonds_free_to_break_or_stay": ["Cu51–I66", "Cu55–I66"]}, "outcome": "One saddle was found on the path. The step's largest rise is from the path's end to the products apart. The barrier counts from before a move of 1.4 Å to the path's start, whose own saddle wasn't located. At the path's end the new ligand is on 3 terrace atoms.", "values": [{"quantity": "barrier", "definition": "The energy of the saddle less that of the surface before the step.", "eV": {"r²SCAN+rVV10": 0.04, "rev-vdW-DF2": 0.04, "RPBE": 0.03}, "agreement": "The slab's 2 methods with dispersion span 0.00 eV.", "zero_point_term_to_add_eV": {"r²SCAN+rVV10": -0.01}}, {"quantity": "reverse barrier", "definition": "The energy of the saddle less that of the path's end.", "eV": {"r²SCAN+rVV10": 0.14, "rev-vdW-DF2": 0.12, "RPBE": 0.14}, "agreement": "The slab's 2 methods with dispersion span 0.02 eV, or 14% of r²SCAN+rVV10's value.", "zero_point_term_to_add_eV": {"r²SCAN+rVV10": -0.01}}, {"quantity": "largest rise", "definition": "Each method's own largest rise from one state to a later one, between the reactants and the products, among the states that it calculated. In r²SCAN+rVV10 it's from the path's end to the products apart.", "eV": {"r²SCAN+rVV10": 3.11, "rev-vdW-DF2": 2.58, "RPBE": 1.66}, "agreement": "The slab's 2 methods with dispersion span 0.53 eV, or 17% of r²SCAN+rVV10's value.", "zero_point_term_to_add_eV": {"r²SCAN+rVV10": -0.02}}, {"quantity": "reaction energy", "definition": "The energy of the products apart less that of the surface before the step. It's negative where the step releases energy. The surface after was relaxed from this path's end, and may not be in its lowest form.", "eV": {"r²SCAN+rVV10": 3.02, "rev-vdW-DF2": 2.5, "RPBE": 1.55}, "agreement": "The slab's 2 methods with dispersion agree on the sign, and span 0.52 eV, or 17% of r²SCAN+rVV10's value. RPBE, without dispersion, has the same sign as r²SCAN+rVV10.", "zero_point_term_to_add_eV": {"r²SCAN+rVV10": -0.02}}, {"quantity": "reaction energy before anything leaves", "definition": "The energy of the path's end less that of the surface before the step. The path's end may not be the adsorbed product's lowest form.", "eV": {"r²SCAN+rVV10": -0.1, "rev-vdW-DF2": -0.08, "RPBE": -0.11}, "agreement": "The slab's 2 methods with dispersion agree on the sign, and span 0.02 eV. RPBE, without dispersion, has the same sign as r²SCAN+rVV10.", "zero_point_term_to_add_eV": {"r²SCAN+rVV10": 0.0}}, {"quantity": "desorption energy of what leaves", "definition": "The energy of the products apart less that of the path's end. It includes the surface's relaxation afterwards, and no barrier to it was searched for. The path's end may not be the adsorbed product's lowest form.", "eV": {"r²SCAN+rVV10": 3.11, "rev-vdW-DF2": 2.58, "RPBE": 1.66}, "agreement": "The slab's 2 methods with dispersion agree on the sign, and span 0.53 eV, or 17% of r²SCAN+rVV10's value. RPBE, without dispersion, has the same sign as r²SCAN+rVV10.", "zero_point_term_to_add_eV": {"r²SCAN+rVV10": -0.02}}], "rate_constants": {"about": "log₁₀ of rates in s⁻¹ over one saddle at one site, by harmonic transition-state theory. Each takes its method's energies, and r²SCAN+rVV10's quantum vibrations of the atoms that the zero-point terms cover, with those under 50 cm⁻¹ raised to that. The spread is that of the methods with dispersion. It isn't the whole error, since tunnelling, other paths, anharmonic motion and the other atoms' entropy are left out. None is given where a barrier is too low for the theory, or from a molecule that the method binds by under 3kT. They haven't been checked against measurements, and aren't rates of growth or etching.", "tables": [{"of": "From the surface before the step over the saddle. The products lie above this saddle, so the whole step can be far slower.", "rates": [{"celsius": 25, "log10_per_second": {"r²SCAN+rVV10": 11.5, "rev-vdW-DF2": 11.6, "RPBE": null}, "spread_in_decades": 0.1}, {"celsius": 250, "log10_per_second": {"r²SCAN+rVV10": 11.8, "rev-vdW-DF2": 11.9, "RPBE": null}, "spread_in_decades": 0.1}, {"celsius": 600, "log10_per_second": {"r²SCAN+rVV10": 12.0, "rev-vdW-DF2": 12.0, "RPBE": null}, "spread_in_decades": 0.0}]}, {"of": "Backwards from the path's end over the saddle.", "rates": [{"celsius": 25, "log10_per_second": {"r²SCAN+rVV10": 10.1, "rev-vdW-DF2": 10.4, "RPBE": 10.1}, "spread_in_decades": 0.3}, {"celsius": 250, "log10_per_second": {"r²SCAN+rVV10": 11.1, "rev-vdW-DF2": 11.3, "RPBE": 11.1}, "spread_in_decades": 0.2}, {"celsius": 600, "log10_per_second": {"r²SCAN+rVV10": 11.6, "rev-vdW-DF2": 11.7, "RPBE": 11.6}, "spread_in_decades": 0.1}]}]}, "notes": ["A separate search found no form of the adsorbed product that lies more than 0.05 eV below the path's end in r²SCAN+rVV10."], "states": {"about": "All of these are r²SCAN+rVV10's, unless a key names another method. An atom's number is its place in the cell, and a bonded neighbour is any atom within about 1.3 times the sum of the covalent radii, which at a saddle can be a mere contact. Energies count from the surface before the step, with any arriving gas far away. An imaginary wavenumber is from DFT's curvature along a direction that the optimiser's model gave, so its size is a lower limit. Where a molecule has no bound empty level, its LUMO is a state of its box. A d band's centre is taken from 10 eV below the Fermi level to 5 eV above. The dipole is the whole cell's, and is positive where its positive end is on top.", "in_order": [{"state": "the surface before the step", "is": "a minimum", "energy_eV": 0.0, "lengths_Å": {"Cu65–I66": 5.04, "Cu51–I66": 2.67, "Cu55–I66": 2.65}, "bonded_neighbours_Å": {"Cu51": "9 Cu at 2.49 to 2.59, I66 2.67", "Cu55": "9 Cu at 2.49 to 2.59, I66 2.65", "Cu65": "Cu53 2.34, Cu49 2.35, Cu52 2.35", "I66": "Cu55 2.65, Cu50 2.67, Cu51 2.67"}, "bader_charges_e": {"Cu51": 0.07, "Cu55": 0.06, "Cu65": 0.04, "I66": -0.32}, "work_function_eV": 4.5, "d_band_centres_from_the_fermi_level_eV": {"Cu51": -2.82, "Cu55": -2.85, "Cu65": -2.02}, "dipole_e_Å": 0.23}, {"state": "the path's start", "is": "a minimum", "energy_eV": 0.0, "lengths_Å": {"Cu65–I66": 3.97, "Cu51–I66": 2.67, "Cu55–I66": 2.65}, "other_bonds_since_the_reactants": "Cu56–I66 formed, and Cu50–I66 parted"}, {"state": "the saddle", "is": "a saddle", "energy_eV": 0.04, "lengths_Å": {"Cu65–I66": 3.26, "Cu51–I66": 2.66, "Cu55–I66": 2.93}, "angles_deg": {"Cu51–I66–Cu65": 86, "Cu55–I66–Cu65": 118}, "imaginary_wavenumber_per_cm": 45, "bonded_neighbours_Å": {"Cu51": "9 Cu at 2.49 to 2.61, I66 2.66", "Cu55": "9 Cu at 2.51 to 2.57, I66 2.93", "Cu65": "Cu52 2.31, Cu53 2.35, Cu49 2.43", "I66": "Cu56 2.64, Cu51 2.66, Cu55 2.93"}, "bader_charges_e": {"Cu51": 0.06, "Cu55": 0.05, "Cu65": 0.09, "I66": -0.34}, "work_function_eV": 4.56, "dipole_e_Å": 0.19, "other_bonds_since_the_reactants": "Cu56–I66 formed, and Cu50–I66 parted"}, {"state": "the path's end", "is": "a minimum", "energy_eV": -0.1, "lengths_Å": {"Cu65–I66": 2.58, "Cu51–I66": 2.86, "Cu55–I66": 3.7}, "bonded_neighbours_Å": {"Cu51": "9 Cu at 2.51 to 2.55, I66 2.86", "Cu55": "9 Cu at 2.48 to 2.55", "Cu65": "Cu52 2.34, Cu53 2.39, Cu49 2.39, I66 2.58", "I66": "Cu65 2.58, Cu56 2.73, Cu51 2.86, Cu52 3.06"}, "bader_charges_e": {"Cu51": 0.05, "Cu55": -0.01, "Cu65": 0.15, "I66": -0.32}, "work_function_eV": 4.63, "dipole_e_Å": 0.16, "other_bonds_since_the_reactants": "Cu52–I66 and Cu56–I66 formed, and Cu50–I66 parted"}, {"state": "the surface after the step", "is": "a minimum", "bonded_neighbours_Å": {"Cu51": "9 Cu at 2.50 to 2.52", "Cu55": "9 Cu at 2.50 to 2.52"}, "bader_charges_e": {"Cu51": -0.03, "Cu55": -0.03}, "work_function_eV": 4.93, "dipole_e_Å": 0.0}, {"state": "the leaving gas", "is": "a molecule of CuI", "lengths_Å": {"Cu65–I66": 2.32}, "bonded_neighbours_Å": {"Cu65": "I66 2.32", "I66": "Cu65 2.32"}, "bader_charges_e": {"Cu65": 0.35, "I66": -0.35}, "homo_lumo_gap_eV": {"r²SCAN+rVV10": 2.36}}]}, "structures": {"about": "Positions in Å of the reacting groups and the atoms that hold them, with the vacuum along +z. The minima and saddles are r²SCAN+rVV10's. The slab is periodic in its plane, so two bonded atoms may be printed a cell apart.", "the path's start": "Cu49 -0.04 5.83 12.12; Cu51 2.48 1.44 12.18; Cu52 1.22 3.63 12.13; Cu53 2.53 5.85 12.12; Cu55 5.07 1.44 12.18; Cu56 3.76 3.68 12.20; Cu65 1.23 5.13 13.95; I66 3.79 2.13 14.40", "the saddle": "Cu49 0.00 5.81 12.20; Cu51 2.48 1.42 12.17; Cu52 1.21 3.60 12.06; Cu53 2.53 5.87 12.11; Cu55 5.03 1.46 12.19; Cu56 3.76 3.70 12.18; Cu65 1.43 4.92 13.95; I66 3.44 2.40 14.46", "the path's end": "Cu49 -0.02 5.84 12.17; Cu51 2.51 1.44 12.20; Cu52 1.21 3.61 12.06; Cu53 2.52 5.86 12.11; Cu55 5.05 1.44 12.13; Cu56 3.79 3.65 12.19; Cu65 1.30 4.97 13.96; I66 2.75 2.94 14.62"}, "run_times": ["search for an adatom's site with the learned potential PET-MAD and D3(BJ), 2 runs (66 atoms): 151 to 231 s each on 16 vCPUs (AMD EPYC).", "r²SCAN+rVV10 relaxation, with the learned potential PET-MAD choosing the steps, 7 runs (64 to 66 atoms): 97 to 195 s each on 16 vCPUs (AMD EPYC, Intel Xeon).", "r²SCAN+rVV10 single point, with a search for lower electronic states, 10 runs (64 to 66 atoms): 421 to 880 s each on 16 vCPUs (AMD EPYC, Intel Xeon).", "r²SCAN+rVV10 relaxations of a molecule in the DFT code, from several shapes and spins (2 atoms): 741 s on 8 vCPUs (AMD EPYC).", "search for the step's paths with the learned potential PET-MAD and D3(BJ) (66 atoms): 563 s on 16 vCPUs (AMD EPYC).", "starts for a second search with the learned potential PET-MAD and D3(BJ) (66 atoms): 393 s on 8 vCPUs (AMD EPYC).", "searches for saddles and their ends with a learned potential, and not DFT (66 atoms): 15 s on one shared H100.", "single points on a second search's paths with the learned potential PET-MAD and D3(BJ) (66 atoms): 38 s on 4 vCPUs (AMD EPYC).", "r²SCAN+rVV10 search for saddles and their ends in the DFT code, with the learned potential PET-MAD choosing the steps (66 atoms): 1,544 s on 16 vCPUs (Intel Xeon).", "r²SCAN+rVV10 relaxation of a molecule in the DFT code, with the learned potential PET-MAD choosing the steps, 2 runs (2 atoms): 17 to 28 s each on 8 vCPUs (AMD EPYC).", "r²SCAN+rVV10 single point of a molecule in the DFT code, with a search for lower electronic states, 2 runs (2 atoms): 21 to 24 s each on 8 vCPUs (AMD EPYC).", "rev-vdW-DF2 single point of a molecule in the DFT code, with a search for lower electronic states (2 atoms): 13 s on 8 vCPUs (AMD EPYC).", "RPBE single point of a molecule in the DFT code, with a search for lower electronic states (2 atoms): 8 s on 8 vCPUs (AMD EPYC).", "rev-vdW-DF2 single point, with a search for lower electronic states, 2 runs (66 atoms): 407 to 723 s each on 16 vCPUs (AMD EPYC, Intel Xeon).", "RPBE single point, with a search for lower electronic states, 2 runs (66 atoms): 197 to 335 s each on 16 vCPUs (AMD EPYC).", "rev-vdW-DF2 single points on 3 structures in the DFT code, with a search for lower electronic states (66 atoms): 1,106 s on 16 vCPUs (AMD EPYC).", "RPBE single points on 3 structures in the DFT code, with a search for lower electronic states (66 atoms): 934 s on 16 vCPUs (AMD EPYC).", "r²SCAN+rVV10 force constants by finite differences in the DFT code, 4 runs (64 to 66 atoms): 994 to 1,740 s each on 16 vCPUs (AMD EPYC, Intel Xeon).", "r²SCAN+rVV10 force constants by finite differences in the DFT code (2 atoms): 26 s on 8 vCPUs (AMD EPYC)."]}